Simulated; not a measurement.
{"formula": "Sr2TiPt4Sn3", "space_group": "P-4m2", "property": "magnetic ground state among collinear orders", "method": {"name": "r²SCAN", "program": "dft", "known_error": "On metals with no moment on V to Ni or in an f shell in our tests, it told rightly whether a magnet has a net moment or is an antiferromagnet in 4 of 7, gave moments to 7 of 18 that have no magnetic order, and made weak magnets' moments several times too large. Its competing phases and elements may have used any of our builds. Put on one zero, their energies agreed within 0.13 meV per atom in nine of ten, but about one magnetic run in fifty ended in another state."}, "notes": ["The moments are spins alone, and a site's is that within a sphere whose radius is about 0.4 of its atom's shortest bond.", "A label such as Pt3 counts that element's sites, in the structure's order.", "The values with spin–orbit coupling rest on a further run, with no atom moved and the spins started along c. All the others leave it out.", "r²SCAN can give a metal moments that are too large, or that the real one lacks, and can choose the wrong order."], "caution": "Some of these results are doubtful; see the notes after them.", "structure": {"cell": {"a": 4.581, "c": 10.755}, "sites": [["Sr", "2g", 0, 0.5, 0.2556], ["Ti", "1a", 0, 0, 0], ["Pt", "1c", 0.5, 0.5, 0.5], ["Pt", "1d", 0, 0, 0.5], ["Pt", "2g", 0, 0.5, 0.8734], ["Sn", "1b", 0.5, 0.5, 0], ["Sn", "2g", 0, 0.5, 0.6282]], "relaxed_in": "r²SCAN", "starting_structure": "a calculated one from the Alexandria database"}, "values": {"magnetic_order": "antiferromagnetic", "kind_of_order_is_decided_in_this_method": false, "net_moment_μB_per_formula_unit": 0.0, "site_moments_μB": {"Ti": [0.85, -0.85], "Pt3": [0.04, -0.04]}, "with_spin_orbit": {"sizes_of_spin_moments_μB": {"Ti": 0.82}}, "without_it_on_the_same_k_points": {"sizes_of_spin_moments_μB": {"Ti": 0.86}}, "list_of_orders": [{"order": "the ground state's order (spins opposed in none of the Ti–Ti pairs at 4.58 Å and all at 10.76 Å)", "energy_meV_per_magnetic_atom": -4.2}, {"order": "spins opposed in none of the Ti–Ti pairs at 4.58 Å and half at 10.76 Å", "energy_meV_per_magnetic_atom": -1.8}, {"order": "parallel spins", "energy_meV_per_magnetic_atom": 0}, {"order": "spins opposed in 1/4 of the Ti–Ti pairs at 4.58 Å and all at 10.76 Å", "energy_meV_per_magnetic_atom": 10.0}]}, "ground_state": {"method": "r²SCAN", "program": "dft", "energy_above_hull_meV_per_atom": 81}, "notes_on_the_results": {"notes": ["By their coarse meshes of k-points, the list's energies can be several meV off.", "The magnetic order is undecided, since the lowest states are too close to rank with confidence. One of them has a net moment of 1.1 μB per formula unit, and the values are for another. Spins are parallel out to 10.24 Å, and opposed in all of the Ti–Ti pairs at 10.76 Å and in all at 11.69 Å. The spins form alternating (001) layers, 10.8 Å apart.", "This is the lowest state found from nine collinear starts. The list's distances and energies, per Ti, are from rougher runs with fewer k-points, on the structure relaxed from parallel spins. With the full k-points, and relaxed only where that promised a gain, this state lies 3.6 meV per Ti below parallel spins. Relaxing this order promised next to no gain, so its structure is the one to which the parallel start relaxed. The list leaves out further states, from +44 up."]}}